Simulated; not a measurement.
{"formula": "Tl2CaNb2O7", "space_group": "C2/m", "property": "orbital make-up of the electronic states", "method": {"name": "r²SCAN+rVV10, with Löwdin's projections of the states", "program": "our DFT code", "known_error": "In our tests on 61 crystals, our DFT code and VASP agreed within 0.05 eV on a centre and 1 point on a share nine times in ten, but another choice of orbitals often changes a share by 10 to 60% of itself, and typically moves a centre by 0.1 eV, or by 0.3 for an early metal's d and 0.7 for a metal's p."}, "notes": ["Our DFT code projects the states on free atoms' orbitals, made orthogonal by Löwdin's method, and our own script averages over energy, so counts and shares are approximate.", "A shell's centre is the mean energy of the middle 80% of its filled states, over all its element's atoms, and its marks are the means around their 10% and 90% points. Its count includes its share of the bonds, so a formally empty shell has one too.", "What a shell has below the lowest energy that is counted, as in the 2s bands of N, O and F, is left out, so its count can be short.", "Energies are from the valence-band top, and states are counted down to −12 eV, or −17 for Tl 6s. A shell may have gaps between its marks, so its centre is a mean and needn't be a level. Weight in a distant band can pull a mark far out, and the centre too.", "The shares of the highest filled and the lowest empty state are means over any states that are degenerate with them. Those within 0.3 eV can differ, since a flatter band nearby can outweigh that state.", "The rest of the states lies in shells that aren't named, such as most elements' outer s, or in no orbital, as between the atoms. Most metals' empty p shells aren't projected on, so their neighbours' counts and shares take in part of that weight.", "The empty d shell of Ca is projected on for the shares, and not for the counts.", "The d shell of Ca is wide enough to take in part of the neighbours' states, so its weight in the filled states can be too high.", "These states are calculated without spin–orbit coupling, which would split Tl 6p.", "The remaining notes are on the crystal's structure and ground state.", "The gap in r²SCAN+rVV10 is typically 20 to 30% too narrow, by our tests."], "values": {"filled_shells": {"Tl 6s": {"electrons_per_atom": 1.8, "centre_eV": -3.39, "lower_mark_eV": -5.9, "upper_mark_eV": -0.6}, "Tl 6p": {"electrons_per_atom": 0.6, "centre_eV": -3.52, "lower_mark_eV": -5.9, "upper_mark_eV": -1.3}, "Nb 4d": {"electrons_per_atom": 2.5, "centre_eV": -4.42, "lower_mark_eV": -5.8, "upper_mark_eV": -2.4}, "O 2p": {"electrons_per_atom": 4.9, "centre_eV": -2.81, "lower_mark_eV": -5.2, "upper_mark_eV": -1.0}}, "shares_within_0.3_eV_of_the_valence_band_top_percent": {"O 2p": 61, "Tl 6s": 32, "Nb 4d": 3, "Tl 6p": 1, "the rest": 2}, "shares_within_0.3_eV_of_the_conduction_band_bottom_percent": {"Nb 4d": 89, "O 2p": 8, "Ca 3d": 2, "the rest": 1}, "shares_of_the_highest_filled_state_percent": {"O 2p": 63, "Tl 6s": 31, "Nb 4d": 2, "Tl 6p": 2, "the rest": 2}, "shares_of_the_lowest_empty_state_percent": {"Nb 4d": 90, "O 2p": 6, "Ca 3d": 3, "the rest": 1}}, "structure": {"cell": {"a": 5.611, "b": 5.578, "c": 11.419, "beta": 100.61}, "sites": [["Tl", "4i", 0.1894, 0, 0.3949], ["Ca", "2a", 0, 0, 0], ["Nb", "4i", 0.4168, 0, 0.818], ["O", "2b", 0, 0.5, 0], ["O", "4i", 0.38, 0, 0.652], ["O", "8j", 0.1931, 0.2536, 0.8385]], "relaxed_in": "r²SCAN+rVV10", "starting_structure": "a calculated one from the Alexandria database"}, "ground_state": {"method": "r²SCAN+rVV10", "program": "our DFT code", "energy_above_hull_meV_per_atom": 18, "magnetic_order": "none"}, "run_times": {"this_property": ["Our DFT code, r²SCAN+rVV10 single point with density of states, 2 runs (12 atoms, 147 k-points, 980-point k-mesh for the density of states): 32 to 35 s each on 16 vCPUs (Intel Xeon).", "Of these, the runs added for the analysis of the shells (methods run: r²SCAN+rVV10) used 8.5 vCPU-minutes.", "Of these, the runs added for the analysis of the band edges (methods run: r²SCAN+rVV10) used 9.3 vCPU-minutes.", "A calculation may also rest on runs that weren't added for it."]}}